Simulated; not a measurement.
{"formula": "Na4CoBr6", "space_group": "Cc", "property": "relaxed structure and formation energy", "method": {"name": "r²SCAN+U+rVV10 (U = 2.3 eV on Co)", "program": "dft", "known_error": "On oxides and halides with a U in our tests, it missed measured formation enthalpies by 0.03 eV per atom and volumes by 2% on average. Its competing phases and elements may have used any of our builds. Put on one zero, their energies agreed within 0.13 meV per atom in nine of ten, but about one magnetic run in fifty ended in another state."}, "notes": ["A learned potential took the relaxation's first steps, and DFT finished it. No distortion of lower symmetry was looked for, except any that an order of spins or orbitals brings, so the crystal may be unstable against one.", "The hull is built from a list of measured and predicted phases of these elements, in the same method. Most of those were relaxed by a learned potential and then loosely by DFT, which in a few left the potential's cell as it was.", "The energies of the metals with a U, and of O₂, F₂ and Cl₂, each have a shift that is fitted to measured formation enthalpies.", "A label such as Na1 counts that element's sites, in the structure's order.", "The formation energy is relative to bcc Na, Co's fitted energy and solid Br₂.", "Our list of phases has no other structure of this formula, so none was compared.", "Its gap is called direct or indirect in the zone of the magnetic cell, which is twice as large as the crystal's primitive cell and folds its bands.", "In our tests on five chlorides and bromides, the gap in r²SCAN with a U was up to 1.5 eV too narrow.", "r²SCAN+U+rVV10 can choose the wrong magnetic order, or give one to a crystal that really has none."], "caution": "Some of these results are doubtful; see the notes after them.", "values": {"formation_energy_eV_per_atom": -1.418, "energy_above_hull_meV_per_atom": 76, "band_gap_eV": 3.29, "gap_is_direct": false, "least_direct_gap_eV": 3.34, "density_g_per_cm3": 3.15, "volume_Å3_per_atom": 30.2, "magnetic_order": "antiferromagnetic", "kind_of_order_is_decided_in_this_method": true, "net_moment_μB_per_formula_unit": 0.0, "dimensions_of_bonding": 3, "is_polar": true, "nearest_neighbours_Å": {"Co–Br": 2.39, "Na–Br": 2.78}, "neighbours": {"Na1": "5 Br (4 at 2.80 to 2.92 and 1 at 3.66 Å) [distorted NaBr₅ trigonal bipyramid; 1 more Br at 4.10 Å]", "Na2, Na3 and Na4": "5 Br at 2.78 to 3.18 Å", "Co": "4 Br at 2.39 to 2.44 Å [CoBr₄ tetrahedron, angles 105 to 115°]", "Br1": "1 Co at 2.44 Å and 4 Na (3 at 2.88 to 3.18 and 1 at 3.66 Å)", "Br2 and Br3": "1 Co at 2.41 to 2.42 Å and 3 Na at 2.86 to 3.16 Å", "Br4": "4 Na (2 at 2.78, 1 at 2.79 and 1 at 2.80 Å)", "Br5": "1 Co at 2.39 Å and 2 Na at 2.89 and 2.96 Å", "Br6": "4 Na at 2.81 to 2.85 Å"}, "shortest_distances_of_other_pairs_Å": {"Na–Co": 3.58}, "lowest_mixture_of_other_formulas": [{"formula": "NaBr", "space_group": "Fm-3m", "share_of_atoms": 0.727, "formation_energy_eV_per_atom": -1.8, "structure_is_from": "the Materials Project"}, {"formula": "CoBr2", "space_group": "P-3m1", "share_of_atoms": 0.273, "formation_energy_eV_per_atom": -0.679, "structure_is_from": "the Materials Project"}], "energy_above_that_mixture_meV_per_atom": 76}, "structure": {"cell": {"a": 13.425, "b": 7.606, "c": 13.87, "beta": 110.24}, "sites": [["Na", "4a", 0, 0.1093, 0], ["Na", "4a", 0.1285, 0.3149, 0.335], ["Na", "4a", 0.2874, 0.3223, 0.6859], ["Na", "4a", 0.3482, 0.1264, 0.0027], ["Co", "4a", 0.0522, 0.2297, 0.7423], ["Br", "4a", 0.08, 0.4846, 0.6481], ["Br", "4a", 0.1499, 0.0075, 0.2011], ["Br", "4a", 0.1379, 0.304, 0.9215], ["Br", "4a", 0.3112, 0.2337, 0.4995], ["Br", "4a", 0.3647, 0.3123, 0.189], ["Br", "4a", 0.4491, 0.2944, 0.8815]], "relaxed_in": "r²SCAN+U+rVV10 (U = 2.3 eV on Co)", "before_relaxation": {"source": "a calculated one from the Alexandria database", "space_group": "Cc", "cell": {"a": 13.998, "b": 7.892, "c": 14.157, "beta": 112.08}, "sites": [["Na", "4a", 0, 0.1047, 0], ["Na", "4a", 0.1286, 0.3215, 0.3541], ["Na", "4a", 0.3072, 0.3672, 0.6958], ["Na", "4a", 0.3592, 0.1149, 0.0187], ["Co", "4a", 0.0649, 0.226, 0.7598], ["Br", "4a", 0.0982, 0.4686, 0.6719], ["Br", "4a", 0.1333, 0.0239, 0.2141], ["Br", "4a", 0.1494, 0.2876, 0.939], ["Br", "4a", 0.3209, 0.2403, 0.5138], ["Br", "4a", 0.3822, 0.2804, 0.2135], ["Br", "4a", 0.4506, 0.2851, 0.8944]]}}, "notes_on_the_results": {"notes": ["The crystal's relaxation moved far from the starting structure.", "Through its 5 Br, each Na shares edges with 0 to 2 Na and 0 to 1 Co, and corners with 9 to 12 Na (Na–Br–Na 96 to 146°) and 1 to 3 Co. Through its 4 Br, Co shares edges with 3 Na, and corners with 6 Na.", "The spins lie 7.6 Å or more apart and hardly couple, so they would be paramagnetic at all but the lowest temperatures.", "Occupations of the d shells' natural orbitals, out of 1 for each spin, with U = 2.3 eV on Co: Co, majority 1.00 × 5 and minority 0.99 × 2, 0.12 × 2, 0.11.", "The electrons with a U may settle in several states, and this is the lowest that a search found in this cell."]}, "run_times": {"relaxation_and_ground_state": ["The learned potential PET-OMat, first guess at the structure, which DFT may not use (22 atoms): 9 s on 4 vCPUs (AMD EPYC).", "r²SCAN+U+rVV10 single point, 22 runs (spin-polarised): from 10 s (22 atoms, 16 k-points, light settings) to 5.1 min (44 atoms, 50 k-points) on 16 vCPUs, summing to 16 min.", "r²SCAN+U+rVV10 single point (22 atoms, 15 k-points, light settings): 32 s on 4 vCPUs (Intel Xeon).", "r²SCAN+U+rVV10 search for the lowest filling of the orbitals (22 atoms, 4 k-points, spin-polarised, light settings): 3.7 min on 4 vCPUs (Intel Xeon).", "r²SCAN+U+rVV10 search for the lowest filling of the orbitals (44 atoms, 4 k-points, spin-polarised, light settings): 81 s on 16 vCPUs (Intel Xeon).", "r²SCAN+U+rVV10 relaxation (22 atoms, 15 k-points, spin-polarised, 7 steps): 51 s on 16 vCPUs (Intel Xeon).", "r²SCAN+U+rVV10 single point with band energies, 2 runs (44 atoms, 50 k-points, spin-polarised): 8.2 min (bands at 49 k-points) and 11 min (bands at 75 k-points) on 16 vCPUs (Intel Xeon).", "Together these used 10 vCPU-hours."]}}